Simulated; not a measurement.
{"property": "XPS core-level shifts at a defect", "host": "Hf₀.₅Zr₀.₅O₂ in hafnia's polar orthorhombic form, with Hf and Zr in alternate (001) planes", "formula": "HfZrO4", "space_group": "Pc", "defect": "La on a site of Hf next to Ta on a site of Hf", "symbol": "La_Hf–Ta_Hf(-2)", "charge": -2, "series": ["Core-level shifts of Ta in Hf₀.₅Zr₀.₅O₂ in hafnia's polar orthorhombic form, with Hf and Zr in alternate (001) planes", "Core-level shifts of the host's atoms around a guest on a site of Hf next to Ta on a site of Hf in Hf₀.₅Zr₀.₅O₂ in hafnia's polar orthorhombic form, with Hf and Zr in alternate (001) planes"], "method": "Every value is calculated by DFT, and not measured, in the plane-wave PAW program VASP 6.6.1. The cell has 144 sites, on a lattice from r²SCAN in our DFT code, with one mean-value k-point, a cutoff of 410 eV and the PAW files Hf_sv_GW, La, O, Ta_pv and Zr_sv. The start is the lowest state of this charge in an earlier search of many sites, shapes and spins, in r²SCAN and HSE06. Its relaxation is in the meta-GGA r²SCAN, as a closed shell. That state's bonds, charges and core levels are used to choose at most three atoms, within 5.5 Å of the defect. On that structure, r²SCAN, the screened hybrid HSE06 and the GGA PBEsol give each one's binding energy as the difference of two total energies (ΔSCF), without and with a whole core hole. Its electron leaves the cell, the valence electrons relax, and the atoms and the other core electrons are held. The hole has no spin, and there is no spin–orbit coupling. Such an energy holds a constant of the PAW file, so only its shift is given, from a reference in the same supercell. Our own code aligns each cell with the perfect one by its far atoms' core levels, and takes out the potential of a charged defect's images, as Kumagai and Oba's point charges (Phys. Rev. B 89, 195205) in the crystal's calculated static permittivity. Bader charges are from critic2, with the smooth valence density summed in the whole density's basins, so they can differ from all-electron ones. The warm-ups start from neutral atoms' density, which in a charged cell draws a harmless warning from VASP's mixer (BRMIX).", "definitions": "A positive shift is to a higher binding energy. It's that between two peaks of one sample, with one Fermi level, in the limit of few defects. A defect that moves the Fermi level also moves all the peaks together, which isn't counted. A charged defect's own potential is counted, with no screening by free carriers or by a nearby defect of the other sign. The initial-state part is from the Kohn–Sham core level in the ground state, and the screening part is the rest, which is negative where the electrons screen the hole better than at the reference. The final state is the one that an SCF with a closed shell reached, and there are no satellites, widths or intensities. Few atoms lie beside a dilute defect, so a shift doesn't show that its peak could be seen. A small v is a vacancy.", "lab_check": "This method missed its lab check, whose mark was a mean miss of 25%. On 36 shifts of a host's atom with one or two known bonds changed, r²SCAN's mean miss was 0.63 eV, or 56% of the measured shifts' mean size (59% in HSE06 and 52% in PBEsol). Of the 34 that were measured at 0.3 eV or more, it gave 33 the right sign and 1 almost no shift, but it gave the smaller shift of Si–H in silicon the wrong sign. All are lines of O, C, Si, Ge or As, so no metal's line was checked, and none was measured at a lone defect in a bulk crystal. They are of the same bond at a surface, at an interface or in a film, where its strain, screening and charge differ. Our shift was too large in 13 of the 14 where our defect was charged (mostly O–H), and too small in 15 of the 22 where it was neutral. On 6 shifts between two forms of a guest, mostly in heavily doped or implanted samples, r²SCAN's mean miss was 2.55 eV (89%), with every sign right. Most of that miss is from two shifts in SiO₂ between forms of opposite charge, which it made about 2.5 times too large.", "known_error": "In our tests in r²SCAN, a cell about twice as large moved 35 shifts at 16 charged defects by a mean 0.02 eV (1.5% of their mean size) and at most 0.08, and 12 shifts at 6 neutral ones by a mean 0.04 eV (6%) and at most 0.15, at a deep defect in silicon. A cutoff of 600 eV with harder PAW files for the light elements moved 20 shifts by a mean 0.01 eV (0.7%). Like atoms' core levels in the perfect cells differ by up to 0.04 eV, and mostly by under 0.01, so a shift of under 0.1 eV means little. Searching 61 defects again, with three times the random moves, found a lower state at 7 of their 183 stable charges (4%).", "notes": ["In the search for starts, another spin was too close to this closed shell to tell which is lower.", "La's own line isn't given, as charge that falls into its 4f shell splits that line.", "In our test on one pair of gas molecules, the frozen core of this PAW file for Ta made the Ta 4f shift 16% larger than all-electron ΔSCF's in PySCF."], "lines": [{"line": "Ta 4f", "atom": "Ta1", "which": "the defect's own Ta", "neighbours_in_r²SCAN": "7 O at 1.99 to 2.46 Å", "Bader_charge_in_r²SCAN_e": 2.33, "against": "the line of Ta_Hf(+1) in the same crystal", "note": "With the hole the lowest empty level lies only 0.13 eV in PBEsol above the highest filled one, at this k-point. So some charge may have fallen towards that hole, or another final state may lie close by, and this shift is less sure.", "shift_eV": {"r²SCAN": -2.36, "HSE06": -2.71, "PBEsol": -2.0}, "agreement_between_methods": "The three methods agree on the sign. They span 0.71 eV, or 30% of their mean size.", "parts_in_r²SCAN_eV": {"initial_state": -1.7, "screening": -0.66}, "alignment_and_images_included_in_r²SCAN_eV": -0.31, "reference_sites_in_r²SCAN": [{"neighbours": "7 O at 1.93 to 2.21 Å", "Bader_charge_e": 2.94}]}, {"line": "O 1s", "atom": "O4", "which": "the O whose bonds the defect changes most, or one of several such, which is on or near a site of its own, 2.1 Å from the nearest part of the defect", "neighbours_in_r²SCAN": "1 Ta at 2.06 Å, 2 Zr at 2.09 to 2.33 Å, 1 La at 2.29 Å and 2 O at 2.36 to 2.40 Å", "Bader_charge_in_r²SCAN_e": -1.31, "against": "the line of O on the same kind of site in the perfect crystal", "shift_eV": {"r²SCAN": -0.21, "HSE06": -0.22, "PBEsol": -0.11}, "shift_from_the_mean_line_of_all_its_sites_eV": {"r²SCAN": -0.43, "HSE06": -0.46, "PBEsol": -0.34}, "agreement_between_methods": "The three methods agree on the sign. They span 0.11 eV, or 61% of their mean size.", "parts_in_r²SCAN_eV": {"initial_state": -0.04, "screening": -0.17}, "alignment_and_images_included_in_r²SCAN_eV": -0.23, "reference_sites_in_r²SCAN": [{"share": 0.25, "neighbours": "2 Hf at 2.12 to 2.24 Å and 2 Zr at 2.15 to 2.26 Å", "Bader_charge_e": -1.34, "shift_from_the_mean_eV": 0.21}, {"share": 0.25, "neighbours": "2 Hf at 2.13 to 2.25 Å and 2 Zr at 2.13 to 2.26 Å", "Bader_charge_e": -1.34, "shift_from_the_mean_eV": 0.23}, {"is_this_atom's": true, "share": 0.25, "neighbours": "2 Hf at 2.04 to 2.13 Å and 1 Zr at 2.17 Å", "Bader_charge_e": -1.32, "shift_from_the_mean_eV": -0.22}, {"share": 0.25, "neighbours": "2 Zr at 2.04 to 2.16 Å and 1 Hf at 2.13 Å", "Bader_charge_e": -1.32, "shift_from_the_mean_eV": -0.22}]}, {"line": "Zr 3d", "atom": "Zr18", "which": "the Zr whose bonds the defect changes most, or one of several such, which is on or near a site of its own, 3.6 Å from the nearest part of the defect", "neighbours_in_r²SCAN": "8 O at 2.04 to 2.40 Å", "Bader_charge_in_r²SCAN_e": 2.66, "against": "the line of Zr in the perfect crystal", "no_value": {"r²SCAN": "With the core hole, the far atoms feel about half of the usual charge or less, by a rough test of ours. So unless a filled defect level is only polarised, the valence band may have given the defect much of an electron, leaving a hole spread over the cell, whose energy this cell can't give."}}], "structure_in_r²SCAN": {"shape": "One Ta lies on a 7-fold site of Hf, with 7 O at 1.99 to 2.46 Å. One La lies on a 7-fold site of Hf, with 8 O at 2.29 to 3.04 Å. Those two atoms are 3.44 Å apart. Of the host's other atoms, these have drawn together: Zr–O from 3.23 to 2.33 Å.", "largest_force_eV_per_Å": 0.03, "triplet_above_the_closed_shell_at_this_structure_and_k_point_eV": 0.51, "nearest_and_most_shifted_atoms": {"columns": "atom, x, y and z (Å from the defect's middle), Bader charge (e), and initial-state shift (eV; O 1s, Ta 4f and Zr 3d) from its own site in the perfect crystal, or for one of the defect's own atoms from its reference", "rows": ["Ta1 -1.177 1.255 0.018 +2.33 -1.70", "La2 1.177 -1.255 -0.017 +2.08 –", "O3 -0.864 0.216 1.688 -1.32 +0.51", "O4 -0.117 0.112 -1.329 -1.31 -0.04", "O5 -2.310 -0.372 -0.610 -1.29 -0.16", "O6 -0.297 2.629 -1.313 -1.34 +0.01", "O7 -2.741 2.196 1.166 -1.33 -0.24", "O8 -0.246 2.810 1.242 -1.35 -0.11", "O9 -0.242 -2.548 1.308 -1.33 -0.43", "O10 3.138 -0.328 -0.896 -1.32 -0.44", "O11 1.855 -0.420 2.062 -1.32 -0.46", "O12 -2.942 2.281 -1.359 -1.33 -0.27", "O13 2.430 -2.887 -1.392 -1.35 -0.54", "O14 2.571 -2.864 1.272 -1.33 -0.51", "O15 -0.434 -2.586 -1.370 -1.32 -0.45", "Zr16 0.895 1.313 2.407 +2.42 -0.90", "Zr17 -1.743 3.636 2.474 +2.65 -0.45", "Zr18 -1.618 -1.262 -2.470 +2.66 -0.15", "O19 -0.826 0.221 -3.618 -1.30 -0.45"]}, "references": {"Ta_Hf(+1)": "One Ta lies on a 7-fold site of Hf, with 7 O at 1.93 to 2.21 Å."}, "primitive_cell_Å": ["0.0000 5.0511 0.0000", "-0.0077 0.0000 5.0781", "5.2654 0.0000 -0.0080"], "supercell_matrix": [[-2, 1, -1], [1, -2, -1], [-1, -2, 1]], "nearest_image_Å": 12.5}, "run_times": ["r²SCAN relaxation in VASP, with core levels and a triplet's single point, 2 runs (144 atoms): 1,055 to 1,130 s each on 16 vCPUs (Intel Xeon).", "r²SCAN relaxation of the perfect cell in VASP, with core levels (144 atoms): 748 s on 16 vCPUs (AMD EPYC).", "r²SCAN single point in VASP, and its Bader charges in critic2, 3 runs (144 atoms): 199 to 354 s each on 16 vCPUs (AMD EPYC, Intel Xeon).", "r²SCAN single points without a core hole and with each, in VASP, from a semilocal warm-up, 4 runs (144 atoms): 470 to 2,086 s each on 16 vCPUs (AMD EPYC, Intel Xeon).", "HSE06 single point without a core hole, in VASP, from a semilocal warm-up, 3 runs (144 atoms): 1,276 to 1,903 s each on 16 vCPUs (AMD EPYC, Intel Xeon).", "HSE06 single point with a core hole, in VASP, from a semilocal warm-up, 7 runs (144 atoms): 953 to 1,646 s each on 16 vCPUs (AMD EPYC, Intel Xeon).", "PBEsol single points without a core hole and with each, in VASP, from a semilocal warm-up, 3 runs (144 atoms): 362 to 1,055 s each on 16 vCPUs (AMD EPYC, Intel Xeon).", "PBEsol single point without a core hole, in VASP, from a semilocal warm-up (144 atoms): 122 s on 16 vCPUs (AMD EPYC)."]}